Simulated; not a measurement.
{"material": "amorphous Ga₀.₉Hf₀.₁O₁.₃₃N₀.₁₅ on Ge", "family": "amorphous insulators on silicon, germanium and other cubic channels", "design": {"channel": "Ge", "host": "Ga", "guest": "Hf", "share": 0.1, "nitrogen": 0.1}, "what": "one cell of amorphous Ga₀.₉Hf₀.₁O₁.₃₃N₀.₁₅", "formula": "Ga45Hf5N7O67", "method": "Quenched from the melt with the learned potential PET-MAD, which also gave the vibrations, and relaxed with its cell in r²SCAN (our DFT code). The gap with vibrations is from one snapshot, so its difference from the gap at rest is noisy. A gap is at Γ. It passes over one filled level for every 20 anions, and up to as many empty ones that are spread over fewer than ten atoms. The optical permittivity is from r²SCAN in VASP.", "check_against_measurements": {"summary": "This method failed its check, against internal photoemission from one group on 12 channels and photoemission from seven groups on silicon. Between channels, a change in the insulator's conduction edge over the channel's valence edge was 0.68 eV off (root mean square), where 0.5 was allowed and predicting no change gives 0.70. A change of insulator was 0.69 eV off for electrons, against 0.64, and 0.87 for holes, against 0.92. Without silica, both were about twice as far off as predicting no change. Against internal photoemission, the conduction edges of insulators other than silica lay 0.5 eV too low on silicon, on average, and 0.5 eV too high on germanium. Barriers for holes were 0.7 eV too high on average, and Al₂O₃'s and HfO₂'s on silicon 0.9 to 2.3 eV too high. Nine of the alloy channels weren't compared, SiGe among them. The channel's gap, which the barrier for electrons subtracts, is unchecked, as are the density, the permittivity and the bonds.", "properties": {}}, "caveats": ["By our own rule, a cell is partly crystallised if its cations' strongest Bragg peak is over half a perfect crystal's. Glassy ones have 0.15 to 0.4 of it, and some lie between.", "The hybrid's gaps of these glasses can miss those of real films by about 2 eV either way. Silica's is 9.9 eV against a measured 8.9 (Afanas'ev and Stesmans, 2000)."], "quench_ps": 14.7, "partly_crystallised": false, "density_g_cm3": 5.668, "optical_permittivity_zz": 3.767, "gap_ev": {"r2scan": 2.495, "hse06": 3.629, "dielectric_dependent_pbe0": 4.517, "dielectric_dependent_pbe0_with_vibrations": 4.261}, "cations": {"Ga": {"anions_around": 4.356, "median_bond_angstrom": 1.888}, "Hf": {"anions_around": 6.8, "median_bond_angstrom": 2.158}}, "largest_force_left_ev_angstrom": 0.047, "structure_from_learned_potential": {"lattice_angstrom": [[11.559, 0.0, 0.0], [0.0, 11.559, 0.0], [0.0, 0.0, 11.559]], "sites_fractional": [["O", 0.9373, 0.5408, 0.0994], ["Hf", 0.0659, 0.3081, 0.3251], ["N", 0.0483, 0.8907, 0.3191], ["Ga", 0.1017, 0.4941, 0.8924], ["Ga", 0.406, 0.8505, 0.9061], ["Ga", 0.989, 0.8872, 0.4671], ["Ga", 0.4969, 0.5534, 0.5276], ["O", 0.9758, 0.1526, 0.3407], ["O", 0.5934, 0.7409, 0.8927], ["O", 0.071, 0.3202, 0.886], ["Ga", 0.7024, 0.3761, 0.1457], ["Ga", 0.3972, 0.026, 0.7368], ["Ga", 0.555, 0.1057, 0.9725], ["Ga", 0.8689, 0.519, 0.7056], ["O", 0.1674, 0.3659, 0.4601], ["O", 0.0051, 0.1149, 0.7469], ["Ga", 0.6201, 0.1739, 0.7218], ["O", 0.4609, 0.2305, 0.3017], ["Ga", 0.1305, 0.9195, 0.7156], ["O", 0.6771, 0.6211, 0.0933], ["O", 0.1603, 0.6362, 0.4589], ["Ga", 0.7286, 0.8227, 0.8883], ["Ga", 0.9633, 0.1439, 0.0915], ["Hf", 0.8468, 0.0473, 0.8315], ["Ga", 0.9021, 0.3309, 0.8921], ["Ga", 0.7502, 0.4298, 0.4223], ["Ga", 0.8107, 0.1678, 0.3484], ["Hf", 0.5108, 0.6514, 0.0513], ["O", 0.9827, 0.2407, 0.5472], ["O", 0.8451, 0.7246, 0.9287], ["O", 0.3759, 0.5466, 0.0768], ["O", 0.7091, 0.2492, 0.2372], ["Ga", 0.8181, 0.2609, 0.6064], ["O", 0.6714, 0.1124, 0.8664], ["O", 0.3404, 0.0397, 0.1491], ["O", 0.7567, 0.4841, 0.2597], ["O", 0.9344, 0.4128, 0.3581], ["Ga", 0.4819, 0.4028, 0.303], ["O", 0.461, 0.8218, 0.0594], ["N", 0.588, 0.0469, 0.1236], ["N", 0.7715, 0.1157, 0.673], ["O", 0.5182, 0.8888, 0.3072], ["Ga", 0.4238, 0.7577, 0.3376], ["Ga", 0.6385, 0.3624, 0.8897], ["Ga", 0.6747, 0.8793, 0.3583], ["Ga", 0.0889, 0.0429, 0.2832], ["O", 0.7728, 0.8973, 0.7544], ["Ga", 0.1568, 0.2953, 0.0321], ["O", 0.5042, 0.6663, 0.2306], ["O", 0.305, 0.2908, 0.1159], ["O", 0.1951, 0.1624, 0.3154], ["O", 0.4374, 0.0117, 0.9005], ["O", 0.0058, 0.9065, 0.8177], ["O", 0.7845, 0.5463, 0.5514], ["O", 0.488, 0.1208, 0.6595], ["Ga", 0.7452, 0.9867, 0.1232], ["O", 0.2361, 0.0372, 0.7484], ["Ga", 0.7791, 0.7015, 0.51], ["Ga", 0.2413, 0.5271, 0.1659], ["Ga", 0.9759, 0.7531, 0.8451], ["O", 0.5423, 0.4125, 0.1532], ["O", 0.8657, 0.3501, 0.7309], ["O", 0.6875, 0.0499, 0.3565], ["O", 0.7423, 0.5477, 0.8108], ["O", 0.2848, 0.8195, 0.326], ["O", 0.3396, 0.485, 0.3107], ["Ga", 0.5961, 0.6016, 0.8037], ["O", 0.0014, 0.8264, 0.0727], ["O", 0.9367, 0.7473, 0.5147], ["O", 0.2422, 0.879, 0.9728], ["O", 0.5393, 0.5047, 0.9223], ["O", 0.9045, 0.1701, 0.9462], ["O", 0.9855, 0.6812, 0.2925], ["Ga", 0.0792, 0.3555, 0.5945], ["O", 0.3605, 0.3622, 0.8451], ["O", 0.1122, 0.6778, 0.9103], ["O", 0.9462, 0.6679, 0.7161], ["Ga", 0.5246, 0.7928, 0.6055], ["Ga", 0.469, 0.9405, 0.1632], ["O", 0.1677, 0.7627, 0.6836], ["O", 0.545, 0.6349, 0.6612], ["Ga", 0.9896, 0.0901, 0.5884], ["O", 0.8502, 0.0873, 0.1793], ["O", 0.0917, 0.0469, 0.1206], ["N", 0.6703, 0.8442, 0.5338], ["O", 0.3715, 0.6979, 0.877], ["Hf", 0.8142, 0.5636, 0.9926], ["Ga", 0.2248, 0.0247, 0.0323], ["Ga", 0.3262, 0.1799, 0.2303], ["O", 0.9448, 0.4986, 0.8744], ["Ga", 0.1466, 0.7422, 0.3196], ["Ga", 0.9349, 0.815, 0.2139], ["Ga", 0.9669, 0.5297, 0.2513], ["Ga", 0.0538, 0.6533, 0.5901], ["O", 0.2017, 0.5265, 0.7658], ["N", 0.7648, 0.3806, 0.9913], ["O", 0.1929, 0.4539, 0.0182], ["Ga", 0.3024, 0.4095, 0.711], ["Ga", 0.1421, 0.7682, 0.0452], ["O", 0.0925, 0.9677, 0.566], ["O", 0.4516, 0.7075, 0.4854], ["Ga", 0.1452, 0.1815, 0.799], ["O", 0.879, 0.9961, 0.5099], ["N", 0.7535, 0.2752, 0.4639], ["O", 0.0148, 0.4952, 0.6138], ["O", 0.5311, 0.2638, 0.9759], ["O", 0.1941, 0.2896, 0.6854], ["Ga", 0.2389, 0.6783, 0.7987], ["Ga", 0.2476, 0.5012, 0.4419], ["O", 0.6192, 0.3306, 0.7395], ["O", 0.437, 0.8697, 0.7156], ["O", 0.3552, 0.4792, 0.5723], ["Ga", 0.6445, 0.5995, 0.2766], ["O", 0.7802, 0.948, 0.9733], ["O", 0.2033, 0.1582, 0.9484], ["Ga", 0.5934, 0.1445, 0.2612], ["Ga", 0.747, 0.968, 0.6054], ["Hf", 0.4084, 0.3886, 0.0035], ["O", 0.1229, 0.4642, 0.2526], ["N", 0.5807, 0.4863, 0.4056], ["O", 0.0406, 0.2759, 0.1407], ["O", 0.7795, 0.8654, 0.2226], ["O", 0.7167, 0.7118, 0.3626], ["O", 0.1928, 0.6806, 0.1673]]}, "structure_after_r2scan": {"lattice_angstrom": [[11.507, 0.185, 0.285], [0.185, 11.538, -0.063], [0.285, -0.063, 11.485]], "sites_fractional": [["O", 0.9485, 0.5399, 0.0939], ["Hf", 0.0581, 0.3029, 0.3441], ["N", 0.0455, 0.8899, 0.3135], ["Ga", 0.1037, 0.4983, 0.8972], ["Ga", 0.4134, 0.844, 0.9019], ["Ga", 0.9802, 0.8918, 0.4635], ["Ga", 0.4946, 0.556, 0.5244], ["O", 0.9668, 0.1507, 0.3313], ["O", 0.5914, 0.7445, 0.8878], ["O", 0.0728, 0.3211, 0.8931], ["Ga", 0.7029, 0.3666, 0.1446], ["Ga", 0.3971, 0.0266, 0.7431], ["Ga", 0.5517, 0.1039, 0.9755], ["Ga", 0.8792, 0.5292, 0.7086], ["O", 0.1678, 0.3705, 0.4633], ["O", 0.01, 0.121, 0.7461], ["Ga", 0.6257, 0.1577, 0.7306], ["O", 0.4537, 0.2331, 0.3038], ["Ga", 0.1264, 0.9268, 0.7095], ["O", 0.6745, 0.6209, 0.0921], ["O", 0.1595, 0.6438, 0.4568], ["Ga", 0.7282, 0.8222, 0.8831], ["Ga", 0.9608, 0.1456, 0.0982], ["Hf", 0.8605, 0.0414, 0.8366], ["Ga", 0.909, 0.3276, 0.8903], ["Ga", 0.7571, 0.4273, 0.418], ["Ga", 0.8026, 0.1565, 0.3619], ["Hf", 0.5083, 0.649, 0.0552], ["O", 0.0055, 0.2397, 0.5236], ["O", 0.8397, 0.7203, 0.9313], ["O", 0.3754, 0.5448, 0.0765], ["O", 0.7047, 0.248, 0.2475], ["Ga", 0.7881, 0.2807, 0.6272], ["O", 0.6729, 0.0956, 0.8675], ["O", 0.339, 0.0411, 0.1501], ["O", 0.7591, 0.4796, 0.2478], ["O", 0.9263, 0.4217, 0.3648], ["Ga", 0.4818, 0.4028, 0.3007], ["O", 0.4579, 0.8202, 0.0606], ["N", 0.5857, 0.0461, 0.1248], ["N", 0.7925, 0.1136, 0.6753], ["O", 0.5142, 0.8883, 0.3094], ["Ga", 0.4187, 0.7612, 0.3418], ["Ga", 0.6478, 0.3681, 0.8872], ["Ga", 0.6684, 0.8787, 0.3618], ["Ga", 0.0874, 0.0417, 0.2794], ["O", 0.7801, 0.8953, 0.7505], ["Ga", 0.155, 0.2953, 0.0374], ["O", 0.4996, 0.6629, 0.2338], ["O", 0.3059, 0.2898, 0.1134], ["O", 0.1892, 0.1612, 0.3163], ["O", 0.4346, 0.0126, 0.9055], ["O", 0.0055, 0.9121, 0.825], ["O", 0.7851, 0.5479, 0.5542], ["O", 0.4969, 0.1152, 0.6649], ["Ga", 0.7441, 0.9822, 0.1223], ["O", 0.2365, 0.0376, 0.7409], ["Ga", 0.7787, 0.6993, 0.5059], ["Ga", 0.2397, 0.523, 0.1689], ["Ga", 0.9792, 0.7589, 0.8615], ["O", 0.5427, 0.4077, 0.1478], ["O", 0.8905, 0.3499, 0.7249], ["O", 0.6743, 0.0499, 0.3615], ["O", 0.7427, 0.541, 0.81], ["O", 0.2798, 0.8238, 0.3245], ["O", 0.3384, 0.4868, 0.3083], ["Ga", 0.5969, 0.6036, 0.8003], ["O", 0.9997, 0.8216, 0.066], ["O", 0.9311, 0.7531, 0.5173], ["O", 0.2463, 0.8786, 0.9702], ["O", 0.5419, 0.5025, 0.9179], ["O", 0.9047, 0.1671, 0.9505], ["O", 0.9796, 0.6809, 0.2914], ["Ga", 0.0729, 0.3553, 0.6022], ["O", 0.3723, 0.3638, 0.8317], ["O", 0.1167, 0.6786, 0.9131], ["O", 0.951, 0.6803, 0.7247], ["Ga", 0.5248, 0.7912, 0.6058], ["Ga", 0.4672, 0.9394, 0.1658], ["O", 0.1716, 0.7689, 0.6823], ["O", 0.5465, 0.6331, 0.658], ["Ga", 0.9618, 0.1039, 0.5896], ["O", 0.8457, 0.0792, 0.1787], ["O", 0.0934, 0.0458, 0.1164], ["N", 0.6679, 0.8466, 0.5354], ["O", 0.3736, 0.6923, 0.8723], ["Hf", 0.8193, 0.5606, 0.9972], ["Ga", 0.2335, 0.0274, 0.0282], ["Ga", 0.3234, 0.1836, 0.2314], ["O", 0.9486, 0.5022, 0.8694], ["Ga", 0.1439, 0.7446, 0.3191], ["Ga", 0.9335, 0.8146, 0.2127], ["Ga", 0.9679, 0.5285, 0.249], ["Ga", 0.0545, 0.6644, 0.5926], ["O", 0.2028, 0.5289, 0.765], ["N", 0.7701, 0.378, 0.9892], ["O", 0.1988, 0.4511, 0.0155], ["Ga", 0.3015, 0.409, 0.7051], ["Ga", 0.1489, 0.7703, 0.046], ["O", 0.0672, 0.9712, 0.5695], ["O", 0.4479, 0.7119, 0.4891], ["Ga", 0.1475, 0.1824, 0.7979], ["O", 0.8636, 0.0039, 0.4881], ["N", 0.7541, 0.2765, 0.4748], ["O", 0.0196, 0.5048, 0.6117], ["O", 0.5354, 0.264, 0.9632], ["O", 0.1937, 0.2929, 0.6867], ["Ga", 0.2426, 0.6804, 0.7939], ["Ga", 0.244, 0.5032, 0.4422], ["O", 0.6502, 0.3163, 0.7347], ["O", 0.4373, 0.8691, 0.723], ["O", 0.3539, 0.4825, 0.5674], ["Ga", 0.6433, 0.5959, 0.2755], ["O", 0.7851, 0.9405, 0.9724], ["O", 0.2112, 0.1607, 0.9447], ["Ga", 0.589, 0.144, 0.2632], ["Ga", 0.75, 0.9642, 0.6066], ["Hf", 0.4053, 0.3882, 0.9941], ["O", 0.1208, 0.4577, 0.2558], ["N", 0.5819, 0.4839, 0.4011], ["O", 0.035, 0.2765, 0.1469], ["O", 0.7755, 0.8624, 0.2242], ["O", 0.7096, 0.7072, 0.3637], ["O", 0.1921, 0.6796, 0.1677]]}, "run_times": ["r²SCAN and HSE06 on the channel's crystal in our DFT code (8 atoms): 44 s on 16 vCPUs (Intel Xeon).", "melt, quench and vibrations of the glass with PET-MAD, 6 runs (124 atoms): 2,053 to 2,212 s each on 4 vCPUs (AMD EPYC).", "r²SCAN relaxation of the glass in our DFT code, 6 runs (124 atoms): 261 to 579 s each on 16 vCPUs (AMD EPYC, Intel Xeon).", "levels of the glass in our DFT code, once with HSE06 and twice with dielectric-dependent PBE0, 6 runs (124 atoms): 468 to 826 s each on 16 vCPUs (AMD EPYC, Intel Xeon).", "melt and quench of the insulator on the channel with PET-MAD, 10 runs (252 atoms): 632 to 1,482 s each on 16 vCPUs (AMD EPYC, Intel Xeon).", "r²SCAN relaxation of the stack in our DFT code, 10 runs (252 atoms): 307 to 1,088 s each on 16 vCPUs (AMD EPYC, Intel Xeon)."]}